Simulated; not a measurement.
{"formula": "AgInTeS", "space_group": "I2_12_12_1", "property": "band gap under pressure", "method": {"name": "r²SCAN+rVV10, from cells of slightly less and more volume with the shape and atoms relaxed, at 0 K", "program": "dft", "known_error": "In our tests of r²SCAN on nine mostly stiff crystals without moments, the gap's dE/d ln V was on average 1.0 eV from the measured one and its dE/dP 7 meV per GPa, though a soft crystal's error per GPa can be many times that."}, "notes": ["The slopes leave out spin–orbit coupling, which can change them.", "The remaining notes are on the crystal's structure and ground state.", "r²SCAN+rVV10 puts Cu's and Ag's filled d levels too high, so such a compound's gap is typically 0.6 to 1.1 eV too narrow, and can close.", "With spin–orbit coupling a gap in r²SCAN+rVV10 is usually too narrow, so it needn't be nearer the real one than the gap without."], "caution": "Some of these results are doubtful; see the notes after them.", "values": {"gap_slope_with_pressure_meV_per_GPa": 56.1, "gap_slope_with_log_volume_eV": -2.71, "least_direct_gap_slope_with_log_volume_eV": -2.71, "hydrostatic_bulk_modulus_GPa": 48.3}, "structure": {"cell": {"a": 6.017, "b": 6.318, "c": 11.949}, "sites": [["Ag", "4c", 0, 0.25, 0.0927], ["In", "4c", 0, 0.25, 0.6194], ["Te", "4a", 0.7733, 0, 0.25], ["S", "4b", 0.25, 0.975, 0]], "relaxed_in": "r²SCAN+rVV10", "starting_structure": "a calculated one, made by putting other elements into a structure from the Materials Project or the Crystallography Open Database and relaxing it with the learned potential PET-OMat"}, "ground_state": {"method": "r²SCAN+rVV10", "program": "dft", "energy_above_hull_meV_per_atom": 44, "band_gap_eV": 0.72, "band_gap_with_spin_orbit_eV": 0.6, "magnetic_order": "none"}, "notes_on_the_results": {"notes": ["With 2% less and more volume (steps of 0.02 in ln V), and the shape and atoms relaxed, the pressure changes by +1.00 and −0.93 GPa, which is a bulk modulus of 48.3 GPa. Each 1% of volume changes a by 0.54%, b by 0.10% and c by 0.36%.", "The r²SCAN+rVV10 gap changes by +55 meV when squeezed and by −53 meV when stretched, so dE/d ln V is −2.71 eV and dE/dP is 56.1 meV per GPa.", "The gap stays direct, so the least direct gap has nearly the same slope.", "Its elastic constants didn't settle whether the structure is mechanically stable, and these results are for it with its symmetry kept."]}, "run_times": {"this_property": ["r²SCAN+rVV10 relaxation in a fixed cell, 8 runs (8 atoms, 180 k-points): from 11 s (3 steps) to 33 s (5 steps) on 16 vCPUs (AMD EPYC), summing to 2.3 min.", "r²SCAN+rVV10 single point with band energies, 3 runs (8 atoms, bands at 46 k-points): from 19 s (120 k-points) to 21 s (5×5×5 k-mesh) on 4 vCPUs (AMD EPYC), summing to 59 s.", "Together these used 41 vCPU-minutes."]}}